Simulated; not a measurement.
{"formula": "Zn4P6N12Se", "space_group": "I-43m", "property": "Raman spectrum", "method": {"name": "harmonic modes at Γ, from force constants, Born charges and Raman tensors by perturbation theory in r²SCAN, with Placzek's formula for a powder's areas at 532 nm and 300 K, off resonance", "program": "The DFT code, with our own scripts for the modes, their symmetries and their areas", "known_error": "In our tests on 40 insulators, half of 110 measured Raman lines were met within 1.4%, and nine in ten within 7%; the line of largest area was the one that is measured strongest in 8 of 10 crystals (whose spectra we took from memory), and no efficiency was set against a measured one."}, "notes": ["Strongest means of largest area. Widths aren't calculated, and a narrow line may stand taller.", "Only a few kinds of bond are examined in naming a mode's motion, so it may also stretch others.", "The remaining notes are on the crystal's structure and ground state.", "The gap in r²SCAN is typically 20 to 30% too narrow, by our tests."], "values": {"lines_allowed_by_symmetry": 18, "strongest_line_cm-1": 732, "strongest_line_percent_of_area": 60, "strongest_line_efficiency_1e-9_per_cm_per_sr": 77, "total_efficiency_1e-9_per_cm_per_sr": 130, "lines": [{"frequency_cm-1": 119, "symmetry": "T2", "area_percent_of_strongest": "<1", "kinetic_energy_and_motion": "Zn 60%, Se 29%"}, {"frequency_cm-1": 180, "symmetry": "E", "area_percent_of_strongest": 16, "kinetic_energy_and_motion": "Zn 98%"}, {"frequency_cm-1": 191, "symmetry": "A1", "area_percent_of_strongest": 1, "kinetic_energy_and_motion": "Zn 98%"}, {"frequency_cm-1": 200, "symmetry": "T2", "area_percent_of_strongest": 8, "kinetic_energy_and_motion": "Zn 48%, N 32%, P 18%"}, {"frequency_cm-1": 207, "symmetry": "T2", "area_percent_of_strongest": 3, "kinetic_energy_and_motion": "Se 57%, Zn 38%"}, {"frequency_cm-1": 289, "symmetry": "T2", "area_percent_of_strongest": 2, "kinetic_energy_and_motion": "N 76%"}, {"frequency_cm-1": 398, "symmetry": "E", "area_percent_of_strongest": "<1", "kinetic_energy_and_motion": "N 79%, P 21%"}, {"frequency_cm-1": 413, "symmetry": "A1", "area_percent_of_strongest": "<1", "kinetic_energy_and_motion": "N 99%"}, {"frequency_cm-1": 439, "symmetry": "T2", "area_percent_of_strongest": 13, "kinetic_energy_and_motion": "N 86%"}, {"frequency_cm-1": 561, "symmetry": "T2", "area_percent_of_strongest": 6, "kinetic_energy_and_motion": "P 51%, N 48%"}, {"frequency_cm-1": 589, "symmetry": "T2", "area_percent_of_strongest": 2, "kinetic_energy_and_motion": "P 52%, N 45%"}, {"frequency_cm-1": 662, "symmetry": "E", "area_percent_of_strongest": "<1", "kinetic_energy_and_motion": "P 53%, N 46%"}, {"frequency_cm-1": 732, "symmetry": "A1", "area_percent_of_strongest": 100, "kinetic_energy_and_motion": "N 99%"}, {"frequency_cm-1": 766, "symmetry": "E", "area_percent_of_strongest": "<1", "kinetic_energy_and_motion": "N 85%"}, {"frequency_cm-1": 852, "symmetry": "T2", "area_percent_of_strongest": 3, "kinetic_energy_and_motion": "P 56%, N 44%; stretches P–N"}, {"frequency_cm-1": 900, "symmetry": "T2", "area_percent_of_strongest": 9, "kinetic_energy_and_motion": "N 54%, P 46%; stretches P–N"}, {"frequency_cm-1": 1027, "symmetry": "T2", "area_percent_of_strongest": 2, "kinetic_energy_and_motion": "N 83%, P 17%; stretches P–N"}, {"frequency_cm-1": 1119, "symmetry": "E", "area_percent_of_strongest": "<1", "kinetic_energy_and_motion": "N 89%; stretches P–N"}], "optical_modes_by_where_symmetry_allows_them": {"Raman": "3A1 + 5E", "Raman and infrared": "10T2", "neither Raman nor infrared": "2A2 + 7T1"}, "mean_electronic_permittivity": 4.3}, "structure": {"cell": {"a": 8.226}, "sites": [["Zn", "8c", 0.1716, 0.1716, 0.1716], ["P", "12d", 0.25, 0.5, 0], ["N", "24g", 0.141, 0.141, 0.4128], ["Se", "2a", 0, 0, 0]], "relaxed_in": "r²SCAN", "starting_structure": "a calculated one from the Open Quantum Materials Database"}, "ground_state": {"method": "r²SCAN", "program": "dft", "energy_above_hull_meV_per_atom": 0, "magnetic_order": "none"}, "notes_on_the_results": {"notes": ["In the vibration at 732 cm⁻¹, with the largest move of an atom taken as 0.1 Å, the first-order changes of length include +0.04 Å for P–N (1.63 Å long) and −0.10 Å for Zn–N (2.02 Å long).", "Polar modes are given at their transverse frequencies, with only the Raman area that is scattered within about 15 cm⁻¹ of those. Their longitudinal and oblique waves scatter at other frequencies, up to 1147 cm⁻¹, and are left out of the lines, the total and the shares.", "A separate calculation of its harmonic spectrum, by frozen waves, found no imaginary mode at its own wavevectors."]}, "run_times": {"this_property": ["r²SCAN DFPT Γ-point phonons, permittivity and Born charges with their ground state (23 atoms, 32 k-points, further k-points of its own for the field's response): 35 s on 16 vCPUs (AMD EPYC).", "r²SCAN DFPT Raman tensors and χ⁽²⁾ with their ground state (23 atoms, 3×3×3 k-mesh, further k-points of its own for the field's response): 74 s on 16 vCPUs (AMD EPYC).", "Together these used 29 vCPU-minutes."]}}